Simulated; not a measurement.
{"title": "GeH₄(g) → GeH₃* + H*, at two neighbouring top atoms (bare Si and bare Si) on otherwise H-covered 4H-SiC(0001)", "sort": "dissociative adsorption", "process": "epitaxy on 4H-SiC from the vapour, or its doping, pretreatment or contamination", "equation": "GeH₄(g) → GeH₃* + H*", "surface": "H-covered 4H-SiC(0001): the face that ends in Si. Each dangling bond bears H, except at the reacting site. The site is two neighbouring top atoms (Si and Si), which are bare. What it costs to uncover a site isn't counted. In the equation, * marks a group on the surface.", "molecules": ["germane"], "series": [{"series": "dissociative adsorption, as the reaction changes (crystal: 4H-SiC; face: (0001); cover of the other sites: H; at two neighbouring top atoms (bare Si and bare Si))", "what_changes": "the reaction", "here": "GeH₄(g) → GeH₃* + H*"}, {"series": "dissociative adsorption, as the face changes (reaction: GeH₄(g) → GeH₃* + H*; crystal: 4H-SiC; cover of the other sites: H)", "what_changes": "the face", "here": "(0001), at two neighbouring top atoms (bare Si and bare Si)"}], "method": {"slab": "The slab has 8 atomic layers, and was built at the bulk's r²SCAN+rVV10 lattice constants. Its lowest two layers are held, as is the underside's ending of H. The top's reconstruction and cover were chosen, and weren't tested against others. For this record DFT relaxed all but the 36 held atoms of the slab's 118 (Si₄₈C₄₈H₂₂), in a periodic cell of 10.65 by 10.65 Å at 120° (0.98 nm²) that is 25 Å high.", "dft": "Plane-wave PAW DFT in our DFT code, with a cutoff of 510 eV (around which the plane waves fade out), a 2×2 mesh of k-points shifted from Γ by 0.5 and 0.5 of a step, Gaussian smearing of 0.02 eV and a dipole correction. Each gas is one molecule in a box, at the same cutoff. Structures were converged on r²SCAN+rVV10's own forces, to 0.03 eV/Å unless a doubt says otherwise, by our optimiser, in which a learned potential only chooses the next point. Each energy is then a single point with a search for lower electronic states, magnetic ones included. The values in HSE06-D3(BJ), rev-vdW-DF2, RPBE and ωB97M-V are such single points on r²SCAN+rVV10's structures, and not those methods' own minima or saddles. RPBE has no dispersion term, so can put a state that dispersion binds, as it does a large adsorbed molecule, far too high.", "search": "Paths were searched with the potential PET-MAD (PET-MAD-S 1.6, learned from r²SCAN without spin), with D3(BJ) added. From 2 choices of reacting atoms it relaxed 80 poses with the bonds half made, tried to climb from 2 of them to saddles, and drove the bonds from 26 other starts, and found 6 paths, repeats included. One of the lowest paths was then tried in DFT. A lower path, or another reaction altogether, may exist. Any barrier between the gas and the path's start wasn't searched for in DFT.", "zero_point_terms": "They are harmonic, from the vibrations of 17 atoms at and around the reacting bonds, with all the others held. Each is for r²SCAN+rVV10's own states, and needn't suit a method whose value is between others.", "warnings": "The optimiser's points go through the program's interface for dynamics, which can warn of a trajectory's energy whenever the search jumps to an unrelated structure. A real change of electronic state at a given structure shows against its single point, and is then listed as a doubt."}, "known_errors": ["This sort of step missed our check against measurements. Against 3 measured activation energies of hydrides' and HCl's sticking on Si(001) and Ge(001), with zero-point terms added and the lowest of our mechanisms for each, r²SCAN+rVV10 was off by 0.33 eV on average (98% of their mean size), and too low in each. On the same structures the error was 0.26 eV (77%) in HSE06-D3(BJ), 0.21 eV (62%) in rev-vdW-DF2, 0.19 eV (57%) in RPBE. An apparent activation energy of sticking is only a rough measure of the saddle's energy from the gas.", "In 94 random steps of this kind, a second search with two to four times the tries found a path more than 0.1 eV lower, or one with no barrier, in 6, where barriers averaged 1.0 eV. Six slower ones hadn't ended, and neither search can find a mechanism that wasn't among its routes.", "On our structures, mostly of non-metals, VASP's single points repeated 133 of r²SCAN+rVV10's barriers to 0.008 eV on average (1% of their mean size), and 159 reaction energies to 0.012 eV (1%). A finer k-mesh moved such values by under 0.01 eV on average (under 1%), and by 0.17 eV at most.", "Energies are electronic ones, extrapolated to no smearing, with no zero-point, thermal or entropy terms and no spin–orbit coupling. They hold for this slab and coverage, and the slab's size wasn't varied for this case."], "doubts": ["Some of these results are doubtful; see the notes after them."], "reacting_bonds": {"site_and_mechanism": "GeH₃ goes to a surface Si atom and H to the other", "bonds_to_form": ["Ge119–Si1", "H120–Si5"], "bonds_to_break": ["Ge119–H120"]}, "outcome": "No barrier was found along this path. DFT followed it downhill to the reacted state. It starts 1.81 eV below the reactants apart, with the gas's nearest atom 1.5 Å from one of the surface's. That took a rough scan of the bonds' lengths out of a shallow minimum, which rose by no more than 0.07 eV.", "values": [{"quantity": "barrier from the path's start to its end", "definition": "No saddle was found, in r²SCAN+rVV10. The other methods didn't test that.", "eV": {"r²SCAN+rVV10": 0.0}}, {"quantity": "reaction energy", "definition": "The energy of the path's end less that of the reactants apart. It's negative where the step releases energy. The product is the minimum in which this path ends, and may not be the lowest.", "eV": {"r²SCAN+rVV10": -1.8, "HSE06-D3(BJ)": -2.16, "rev-vdW-DF2": -1.95, "RPBE": -1.15, "ωB97M-V": -2.25}, "agreement": "The slab's 4 methods with dispersion agree on the sign, and span 0.45 eV, or 25% of r²SCAN+rVV10's value. RPBE, without dispersion, has the same sign as r²SCAN+rVV10.", "zero_point_term_to_add_eV": {"r²SCAN+rVV10": 0.04}}, {"quantity": "reaction energy to the lowest product found", "definition": "The same equation's energy, to the lowest product of a separate search over sites and conformers, which a learned potential proposed and DFT relaxed. No path to that product was calculated. This case's series take this value. Its route or site, before it relaxed: GeH₃ goes to a surface Si atom and H to the other. In it Si1 is bonded to H120, C23, C13 and C15; Si5 is bonded to C18, C19, C15 and Ge119; Ge119 is bonded to H121, H123, H122 and Si5; H120 is bonded to Si1.", "eV": {"r²SCAN+rVV10": -3.17, "HSE06-D3(BJ)": -3.53, "rev-vdW-DF2": -3.18, "RPBE": -2.5, "ωB97M-V": -3.66}, "agreement": "The slab's 4 methods with dispersion agree on the sign, and span 0.49 eV, or 15% of r²SCAN+rVV10's value. RPBE, without dispersion, has the same sign as r²SCAN+rVV10."}], "states": {"about": "All of these are r²SCAN+rVV10's, unless a key names another method. An atom's number is its place in the cell, and a bonded neighbour is any atom within about 1.3 times the sum of the covalent radii, which at a saddle can be a mere contact. Energies count from the surface before the step, with any arriving gas far away. Stiff vibrations are the harmonic ones above 1300 cm⁻¹, of the atoms around the reacting bonds alone. Atoms' moments are Hirshfeld's. A slab's gap and edges are those of the whole thin slab at its k-points, surface states and underside included, so they aren't the material's own. Those points omit Γ, so they can overstate even the slab's gap, and serve only to compare states. Where a molecule has no bound empty level, its LUMO is a state of its box. The dipole is the whole cell's, and is positive where its positive end is on top.", "in_order": [{"state": "the surface before the step", "is": "a minimum", "bonded_neighbours_Å": {"Si1": "C23 1.88, C15 1.88, C13 1.88", "Si5": "C19 1.88, C15 1.88, C18 1.88"}, "bader_charges_e": {"Si1": 2.16, "Si5": 2.16}, "moments_muB": {"cell": -2.0, "Si1": -0.61, "Si5": -0.61, "C15": -0.11}, "gap_eV": {"r²SCAN+rVV10": 1.67, "HSE06-D3(BJ)": 2.09}, "band_edges_from_the_vacuum_eV": {"r²SCAN+rVV10": {"highest_filled": -5.28, "lowest_empty": -3.61}, "HSE06-D3(BJ)": {"highest_filled": -5.52, "lowest_empty": -3.43}}, "dipole_e_Å": -1.01}, {"state": "the arriving gas", "is": "a molecule of GeH₄", "lengths_Å": {"Ge119–H120": 1.52}, "stiff_vibrations_per_cm": [2165, 2175, 2176, 2176], "bonded_neighbours_Å": {"Ge119": "H120 1.52, H123 1.52, H122 1.52, H121 1.52", "H120": "Ge119 1.52"}, "bader_charges_e": {"Ge119": 1.32, "H120": -0.33}, "homo_lumo_gap_eV": {"r²SCAN+rVV10": 8.5, "HSE06-D3(BJ)": 8.66}}, {"state": "the path's start", "is": "a minimum", "energy_eV": -1.81, "lengths_Å": {"Ge119–Si1": 3.37, "H120–Si5": 1.49, "Ge119–H120": 3.47}, "stiff_vibrations_per_cm": [1895, 1906, 2026, 2189], "bonded_neighbours_Å": {"Si1": "H121 1.54, C23 1.86, C15 1.86, C13 1.86", "Si5": "H120 1.49, C19 1.88, C18 1.88, C15 1.89", "Ge119": "H122 1.58, H123 1.59, H121 1.83", "H120": "Si5 1.49"}, "bader_charges_e": {"Si1": 2.85, "Si5": 2.86, "Ge119": 0.72, "H120": -0.69, "sum over the atoms from the gas": -1.41}, "gap_eV": {"r²SCAN+rVV10": 2.41, "HSE06-D3(BJ)": 2.98}, "dipole_e_Å": -1.22, "other_bonds_since_the_reactants": "Si1–H121 formed, and Ge119–H121 parted"}, {"state": "the path's end", "is": "a minimum", "energy_eV": -1.8, "lengths_Å": {"Ge119–Si1": 2.6, "H120–Si5": 1.49, "Ge119–H120": 3.4}, "stiff_vibrations_per_cm": [1879, 1882, 1911, 2182], "bonded_neighbours_Å": {"Si1": "C13 1.90, C23 1.90, C15 1.90, Ge119 2.60", "Si5": "H120 1.49, C19 1.88, C18 1.88, C15 1.88", "Ge119": "H122 1.60, H121 1.60, H123 1.60, Si1 2.60", "H120": "Si5 1.49"}, "bader_charges_e": {"Si1": 2.57, "Si5": 2.86, "Ge119": 0.79, "H120": -0.69, "sum over the atoms from the gas": -1.14}, "gap_eV": {"r²SCAN+rVV10": 3.16, "HSE06-D3(BJ)": 3.76}, "dipole_e_Å": -0.9}]}, "structures": {"about": "Positions in Å of the reacting groups and the atoms that hold them, with the vacuum along +z. The slab is periodic in its plane, so two bonded atoms may be printed a cell apart. The minima and saddles are r²SCAN+rVV10's.", "the path's start": "Si1 1.78 0.00 15.19; Si5 1.78 3.08 15.25; C13 3.55 0.00 14.63; C15 0.89 1.54 14.63; C18 3.55 3.08 14.62; C19 0.89 4.61 14.62; C23 0.89 -1.54 14.64; Ge119 1.85 0.13 18.55; H120 1.77 3.08 16.74; H121 1.86 0.11 16.72; H122 2.09 -1.43 18.46; H123 0.28 -0.07 18.43", "the path's end": "Si1 1.78 0.00 15.33; Si5 1.77 3.09 15.24; C13 3.55 0.00 14.66; C15 0.89 1.54 14.66; C18 3.55 3.07 14.63; C19 0.88 4.62 14.61; C23 0.89 -1.54 14.66; Ge119 1.78 0.00 17.92; H120 1.75 3.19 16.73; H121 2.40 1.08 16.91; H122 2.41 -1.09 16.92; H123 0.53 -0.01 16.92"}, "notes_on_the_results": {"doubts": ["This path leaves a fragment's three H atoms on its site's side, like an umbrella blown inside out. So the path's reaction energy, and any reverse barrier, are those of a form that lies well above the plain product.", "The path's start is a minimum at -1.81 eV in r²SCAN+rVV10, in which Ge119–H120 parted already. No saddle was located for that, and the path covers only the way on from there.", "By the path's start, Si1–H121 formed, and Ge119–H121 parted too. The equation doesn't show that, and the energies include it.", "The total spin changes between the reactants apart and the path's start. The crossing between the spin states wasn't calculated, and may lie higher or slow the step.", "The program warned of the electronic state or energy of the surface before the step (changed order)."]}, "run_times": ["relaxations with the learned potential PET-MAD and D3(BJ) (118 atoms): 30 s on 8 vCPUs (Intel Xeon).", "r²SCAN+rVV10 relaxation in our DFT code, with the learned potential PET-MAD choosing the steps, 9 runs (118 to 123 atoms): 106 to 864 s each on 16 vCPUs (AMD EPYC, Intel Xeon).", "r²SCAN+rVV10 single point in our DFT code, with a search for lower electronic states, 11 runs (118 to 123 atoms): 71 to 338 s each on 16 vCPUs (AMD EPYC, Intel Xeon).", "search for the step's paths with the learned potential PET-MAD and D3(BJ) (123 atoms): 3,567 s on 16 vCPUs (AMD EPYC).", "r²SCAN+rVV10 relaxation of a molecule in our DFT code, with the learned potential PET-MAD choosing the steps (5 atoms): 18 s on 8 vCPUs (AMD EPYC).", "r²SCAN+rVV10 single point of a molecule in our DFT code, with a search for lower electronic states (5 atoms): 19 s on 8 vCPUs (AMD EPYC).", "r²SCAN+rVV10 search for saddles and their ends in our DFT code, with the learned potential PET-MAD choosing the steps (123 atoms): 793 s on 16 vCPUs (AMD EPYC).", "rev-vdW-DF2 single point of a molecule in our DFT code, with a search for lower electronic states (5 atoms): 11 s on 8 vCPUs (AMD EPYC).", "RPBE single point of a molecule in our DFT code, with a search for lower electronic states (5 atoms): 6 s on 8 vCPUs (AMD EPYC).", "HSE06-D3(BJ) single point of a molecule in our DFT code, with a search for lower electronic states (5 atoms): 16 s on 8 vCPUs (AMD EPYC).", "ωB97M-V single point of a molecule in our DFT code, with a search for lower electronic states (5 atoms): 36 s on 8 vCPUs (AMD EPYC).", "rev-vdW-DF2 single point in our DFT code, with a search for lower electronic states, 2 runs (118 to 123 atoms): 52 to 92 s each on 16 vCPUs (AMD EPYC).", "RPBE single point in our DFT code, with a search for lower electronic states, 2 runs (118 to 123 atoms): 46 to 91 s each on 16 vCPUs (AMD EPYC, Intel Xeon).", "HSE06-D3(BJ) single point in our DFT code, with a search for lower electronic states (118 atoms): 13 s on one H200.", "ωB97M-V single point in our DFT code, with a search for lower electronic states (118 atoms): 35 s on one H200.", "rev-vdW-DF2 single points on 2 structures in our DFT code, with a search for lower electronic states (123 atoms): 136 s on 16 vCPUs (AMD EPYC).", "RPBE single points on 2 structures in our DFT code, with a search for lower electronic states (123 atoms): 170 s on 16 vCPUs (Intel Xeon).", "HSE06-D3(BJ) single points on 2 structures in our DFT code, with a search for lower electronic states (123 atoms): 612 s on 16 vCPUs (AMD EPYC).", "ωB97M-V single points on 2 structures in our DFT code, with a search for lower electronic states (123 atoms): 5,182 s on 16 vCPUs (AMD EPYC 9755).", "r²SCAN+rVV10 force constants by finite differences in our DFT code, 3 runs (118 to 123 atoms): 669 to 5,460 s each on 16 vCPUs (AMD EPYC, AMD EPYC 9755, Intel Xeon).", "r²SCAN+rVV10 force constants by finite differences in our DFT code (5 atoms): 53 s on 8 vCPUs (AMD EPYC).", "search for the lowest product with the learned potential PET-MAD and D3(BJ) (123 atoms): 180 s on 16 vCPUs (AMD EPYC).", "HSE06-D3(BJ) single point in our DFT code, with a search for lower electronic states (123 atoms): 1,198 s on 16 vCPUs (Intel Xeon).", "ωB97M-V single point in our DFT code, with a search for lower electronic states (123 atoms): 1,712 s on 16 vCPUs (Intel Xeon)."]}